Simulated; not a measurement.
{"formula": "Ca2FeAsO6", "space_group": "P4mm", "property": "magnetocrystalline anisotropy and orbital moments", "method": {"name": "r²SCAN with spin–orbit coupling, in the projected form, by second variation", "program": "dft", "known_error": "On insulators with first-row d³ or high-spin d⁵ ions in our tests, it missed the measured anisotropy by up to 0.35 meV per magnetic atom. On eight of those in the DFT code, second variation missed by up to 0.13 meV, which was half of that crystal's measured value, and gave the wrong sign for one with a tiny anisotropy. r²SCAN has no unique form for spins that can tilt. On 60 random magnets with small cells, in the DFT code but with older PAW data and coarser k-meshes, the spin–orbit part in its multicollinear form, which we trust less, differed from the projected form's by a median of 21%, and had the other sign for 6. In the projected form, second variation came within 10% of self-consistent runs for 56 of the 58 of those that had both."}, "notes": ["The anisotropy is for 0 K, and includes the dipolar energy. We haven't tested the orbital moments against measurements.", "An element's sites are numbered as they come in the structure.", "The remaining notes are on the crystal's structure and ground state.", "In our tests on oxides, the gap in r²SCAN with a U missed measured ones by 0.5 eV on average, and was about as often too wide as too narrow.", "r²SCAN+U can choose the wrong magnetic order, or give one to a crystal that really has none."], "caution": "Some of these results are doubtful; see the notes after them.", "values": {"anisotropy_constant_MJ_per_m3": -0.27, "anisotropy_energy_meV_per_magnetic_atom": -0.2, "easy_plane_at_right_angles_to": "c", "direction_is_clear_of_the_known_error": false, "orbital_moments_μB": {"spins along c": {"Fe": 0.014, "O1": -0.001}, "spins along a": {"Fe": 0.017, "O1": 0.004}}}, "structure": {"cell": {"a": 5.131, "c": 4.551}, "sites": [["Ca", "2c", 0.5, 0, 0], ["Fe", "1a", 0, 0, 0.4586], ["As", "1b", 0.5, 0.5, 0.4426], ["O", "1a", 0, 0, 0.862], ["O", "1b", 0.5, 0.5, 0.8179], ["O", "4d", 0.2627, 0.2627, 0.3371]], "relaxed_in": "r²SCAN+U (U = 2.5 eV on Fe)", "starting_structure": "a calculated one from the Alexandria database"}, "ground_state": {"method": "r²SCAN+U", "program": "dft", "energy_above_hull_meV_per_atom": 126, "magnetic_order": "antiferromagnetic"}, "notes_on_the_results": {"notes": ["In the calculated order, spins are opposed in all of the Fe–Fe pairs at 4.55 Å and in all at 5.13 Å. The real crystal's pattern can be another.", "Spin–orbit coupling is added to the collinear state by second variation. In r²SCAN the spin moments within atomic spheres are Fe ±3.66, O1 ±0.28, O3 ±0.06 μB. This calculation leaves out the U, so its moments and gap differ from the ground state's. Without spin–orbit coupling, and on a rough k-mesh, the gap is about 2.3 eV.", "The spins come out lying in the plane at right angles to c. Along c they cost 0.200 meV per magnetic atom more, so K = −0.268 MJ/m³. In our tests on insulators semilocal functionals have missed by as much as this K, so which direction is easiest is in some doubt.", "In meV per magnetic atom, the energy along a less that along c is made of −0.200 from spin–orbit coupling in second variation and +0.000 from the dipolar fields between the atoms (without a sample's shape). Half the change in each element's spin–orbit energy is Ca +0.000, Fe −0.175, As +0.016, O −0.039. That splits what two elements cause together equally between them, and would add up to the first part if second order were exact.", "Orbital moments are means over a site's atoms, projected on orthogonalised (Löwdin) atomic orbitals, in second variation, and positive where parallel to the atom's spin.", "The dipolar part is summed over the spin density of the run without spin–orbit coupling. It leaves out each atom's field on itself, taking an atom to be all the points that lie nearest to it.", "In its projected form, r²SCAN sees the spin density only along the direction that is being tested, so a tilt of the spins away from that direction has no exchange field.", "The finest k-mesh has 600 points, with a smearing of 0.05 eV. The directions are compared by their free energies at that smearing. The PAW data and the cutoff, of 594 eV, are the defaults of the DFT code."]}, "run_times": {"this_property": ["r²SCAN single point (20 atoms, 75 k-points, spin-polarised): 19 s on 4 vCPUs (Intel Xeon).", "NumPy and SciPy, dipolar sum over the spin density: 10 s on 4 vCPUs (Intel Xeon).", "r²SCAN single point with force-theorem magnetic anisotropy, continued from the converged state (20 atoms, 75 k-points, 600-point k-mesh for the non-self-consistent bands, spin-polarised): 3.8 min on 4 vCPUs (Intel Xeon).", "Together these used 17 vCPU-minutes."]}}